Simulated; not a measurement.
{"formula": "KYbW2O8", "space_group": "C2/c", "property": "the electronic and static permittivities, Born charges and optical vibrations at Γ", "method": {"name": "the dielectric response, starting from the crystal as relaxed in r²SCAN+D4", "program": "our DFT code", "run_in": "r²SCAN+D4, with HSE06's ε∞", "as_run": ["Our DFT code calculated the vibrations at Γ and the Born charges in r²SCAN+D4, from the forces and the Berry phases with atoms moved, for the relaxed crystal, in its magnetic order. Perturbation theory here doesn't take that functional with spin, so the electronic permittivity is HSE06's, on the same structure. In our tests HSE06's electronic permittivity was 5% below the measured one in MnO, and 7 to 25% below PBEsol+U's in four oxides."], "by_quantity": ["birefringence: HSE06, on the structure from r²SCAN+D4, of the electrons alone, at long wavelengths; in size", "electronic permittivity: HSE06, on the structure from r²SCAN+D4", "refractive index: HSE06, on the structure from r²SCAN+D4, of the electrons alone, at long wavelengths"], "in_general": "Perturbation theory gives the electronic permittivity and, except in most magnets, the Born charges. Where it can't take the ground state's functional, another stands in. Harmonic vibrations give the ions' part. Against measurements, r²SCAN's electronic permittivity was typically 5% off (HSE06's 2%), at worst 31% high or 66% low, and the top frequency 3%. Across 120 crystals, r²SCAN's static permittivity was typically 4% off below 20, and 21% above. Our DFT code gives the electrons' response and force constants. A repeat uses VASP. Our own scripts take slopes where runs give only forces or Berry phases, impose symmetry and sum rules, find the modes, and apply Gonze and Lee's formulas."}, "notes": ["Our DFT code calculated the vibrations at Γ and the Born charges in r²SCAN+D4, from the forces and the Berry phases with atoms moved, for the relaxed crystal, in its magnetic order. Perturbation theory here doesn't take that functional with spin, so the electronic permittivity is HSE06's, on the same structure. In our tests HSE06's electronic permittivity was 5% below the measured one in MnO, and 7 to 25% below PBEsol+U's in four oxides."], "caution": "Some of these results are doubtful; see the notes after them.", "structure": {"cell": {"a": 10.595, "b": 10.239, "c": 7.472, "beta": 130.74}, "sites": [["K", "4e", 0, 0.201, 0.25], ["Yb", "4e", 0, 0.7726, 0.25], ["W", "8f", 0.1981, 0.5, 0.7351], ["O", "8f", 0.0226, 0.3906, 0.968], ["O", "8f", 0.1241, 0.083, 0.6877], ["O", "8f", 0.192, 0.4239, 0.4447], ["O", "8f", 0.2219, 0.1587, 0.1234]], "relaxed_in": "r²SCAN+D4", "starting_structure": "a calculated one from the Materials Project"}, "values": {"electronic_permittivity": "3.95 (in HSE06, on the structure from r²SCAN+D4)", "static_permittivity": null, "refractive_index": "1.987 (in HSE06, on the structure from r²SCAN+D4)", "birefringence": "0.075 (in HSE06, on the structure from r²SCAN+D4)", "lowest_optical_vibration_at_Γ_in_cm⁻¹": "-74 (in r²SCAN+D4)", "highest_vibration_at_Γ_without_the_longitudinal_shift_in_cm⁻¹": "939 (in r²SCAN+D4)", "highest_vibration_at_Γ_with_the_longitudinal_shift_in_cm⁻¹": 951}, "notes_on_the_results": {"notes": ["Electronic permittivity ε∞, with the ions held: 3.80 along b, and from 3.96 to 4.09 in the plane of a and c, with a mean of 3.95. Well below the gap and above the vibrations, the mean gives a refractive index of 1.987, and the birefringence is 0.075.", "Born charges in e, as means over directions, with their range over an element's sites: K +1.25, Yb +5.01, W +5.90, O −2.48 to −2.07.", "The static permittivity is too unsure to count as a result. A vibration at Γ is imaginary, at 74i cm⁻¹, so in r²SCAN+D4 the crystal would distort, unless zero-point motion or heat holds it. The ions' response holds only at a minimum. Moving the atoms along the vibration at 74i cm⁻¹ would lower the space group to Cc. From the electrons and the real vibrations alone, the static permittivity would be 11.8 along b, and from 10.1 to 14.0 in the plane of a and c, with a mean of 12.0.", "Optical vibrations at Γ, without the longitudinal shift, run from 74i to 939 cm⁻¹, and number 69. Other imaginary ones lie at 67i cm⁻¹. The lowest one's kinetic energy is 71% Yb, 15% O and 13% W, and the highest one's 97% O. With the field that a long polar wave brings, the highest frequency in any direction is 951 cm⁻¹.", "For comparison, the crystal was relaxed again and calculated wholly in PBEsol, with a U of 6.2 eV on W and 5.4 eV on Yb, without dispersion forces. Its volume there is 0.1% larger. That gives a mean electronic permittivity of 4.53 and no firm static one, with the lowest vibration at 37i cm⁻¹."], "on_the_method": {"caveats": ["The static permittivity is too unsure to count as a result. A vibration at Γ is imaginary, at 74i cm⁻¹, so in r²SCAN+D4 the crystal would distort, unless zero-point motion or heat holds it.", "Other imaginary ones lie at 67i cm⁻¹."]}}, "run_times": {"this_calculation": ["Our DFT code, r²SCAN+D4 finite-difference Γ-point phonons with their ground state (24 atoms, 75 k-points, spin-polarised): 3.8 h on 16 vCPUs (Intel Xeon).", "Our DFT code, r²SCAN+D4 single point with Berry-phase polarisation, 37 runs (24 atoms, 5×5×5 k-mesh, spin-polarised): 7.2 to 37 min each on 16 vCPUs, summing to 11 h.", "Our DFT code, r²SCAN+D4 single point with Berry-phase polarisation, with its SCF unconverged, 5 runs (24 atoms, 5×5×5 k-mesh, spin-polarised): 6.0 to 11 min each on 16 vCPUs, summing to 39 min.", "Our DFT code, HSE06 single point (24 atoms, 3×3×3 k-mesh, spin-polarised): 10 min on 16 vCPUs (Intel Xeon).", "Our DFT code, HSE06 DFPT permittivity and Born charges with their ground state, with its SCF unconverged (24 atoms, 3×3×3 k-mesh, spin-polarised): 43 s on 32 vCPUs (AMD EPYC).", "Our DFT code, HSE06 DFPT permittivity and Born charges with their ground state (24 atoms, 3×3×3 k-mesh, spin-polarised): 32 min on 32 vCPUs (AMD EPYC).", "Our DFT code, PBEsol+U single point, 4 runs (24 atoms, spin-polarised): from 12 s (16 k-points, light settings) to 44 s (3×3×3 k-mesh) on 4 vCPUs (AMD EPYC), summing to 95 s.", "Our DFT code, PBEsol+U single point (24 atoms, 5×5×5 k-mesh, spin-polarised): 36 s on 16 vCPUs (AMD EPYC).", "Our DFT code, PBEsol+U search for the lowest filling of the orbitals, 2 runs (24 atoms, 2×2×2 k-mesh, spin-polarised, light settings): 7 s to 4.7 min each on 4 vCPUs (AMD EPYC).", "Our DFT code, PBEsol+U relaxation (24 atoms, 3×3×3 k-mesh, spin-polarised, 9 steps): 1.8 min on 16 vCPUs (AMD EPYC).", "Our DFT code, PBEsol+U single point with band energies, 3 runs (24 atoms, 5×5×5 k-mesh, spin-polarised): from 1.8 min (bands at 30 k-points) to 2.4 min (bands at 41 k-points) on 16 vCPUs (Intel Xeon), summing to 6.6 min.", "Our DFT code, PBEsol+U DFPT Γ-point phonons, permittivity and Born charges with their ground state (24 atoms, 48 k-points, 96-point k-mesh for the field's response in a reduced basis, spin-polarised): 1.9 h on 16 vCPUs (Intel Xeon).", "Together these used 305 vCPU-hours."]}}